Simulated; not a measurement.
{"formula": "V4Mn5Ru", "space_group": "P4/mmm", "property": "Mössbauer parameters", "of": {"nucleus": "99Ru"}, "method": {"name": "r²SCAN", "program": "dft", "known_error": "In our tests its isomer shifts missed 11 measured ones by 0.06 mm/s on average, of a range of 1.9."}, "notes": ["The parameters are for atoms at rest. Velocities are for the γ ray of 89.4 keV. The coupling is eQVzz, for the excited level's tabulated quadrupole moment Q of +231 mb (Stone, IAEA, INDC(NDS)-0833, 2021).", "The hyperfine field rests on the calculated magnetic order, leaves out its orbital and dipolar parts, which can be as large, and isn't given as a value. In our tests on two oxides, with parallel spins, it was 0.9 and 2.9 times the measured one.", "The isomer shift is against Ru metal, from the density at the nucleus by a straight line that is fitted to the measured shifts of 11 sites. Four of those are complex ions, which we calculated in salts of our own choice. We haven't compared this nucleus's calculated couplings with measured ones.", "The gradients are those of the magnetic state, whose order, uneven filling of the orbitals or slight distortion can give a site a gradient or an asymmetry that the structure's symmetry forbids.", "The remaining notes are on the crystal's structure and ground state.", "r²SCAN can give a metal moments that are too large, or that the real one lacks, and can choose the wrong order.", "r²SCAN's large moments on V or Mn made several metals' volumes over 5% too large in our tests."], "structure": {"cell": {"a": 2.992, "c": 14.934}, "sites": [["V", "2g", 0, 0, 0.0995], ["V", "2g", 0, 0, 0.2988], ["Mn", "1c", 0.5, 0.5, 0], ["Mn", "2h", 0.5, 0.5, 0.1996], ["Mn", "2h", 0.5, 0.5, 0.3988], ["Ru", "1b", 0, 0, 0.5]], "relaxed_in": "r²SCAN", "starting_structure": "a calculated one from the Alexandria database"}, "values": {"sites": {"Ru": {"isomer_shift_mm_per_s": -0.1, "quadrupole_coupling_mm_per_s": -0.5, "Vzz_1e21_V_per_m2": -6.45, "asymmetry": 0, "Vzz_axis": "along c", "contact_hyperfine_field_T": null}}}, "ground_state": {"method": "r²SCAN", "program": "dft", "energy_above_hull_meV_per_atom": 38, "magnetic_order": "ferrimagnetic"}, "notes_on_the_results": {"notes": ["At Ru the calculation gives a contact hyperfine field of −49.9 T, counted as positive along the crystal's net spin moment.", "By Löwdin's projections, Ru's d orbitals hold 7.47 electrons, and dxy + dx²−y² − (dxz + dyz)/2 − dz² is −0.19, with z along the axis of Vzz. These counts move charge from anions to cations, so they compare only between sites with like neighbours, and to about 0.03 electron. A positive imbalance makes Vzz more positive, but uneven p orbitals, which aren't counted, often outweigh it."]}, "run_times": {"this_property": ["r²SCAN single point with electric field gradients, 2 runs (10 atoms, spin-polarised): 57 s (1,350 k-points) and 81 s (2,888 k-points) on 16 vCPUs (AMD EPYC).", "r²SCAN single point (10 atoms, 676 k-points, spin-polarised): 1.7 min on 4 vCPUs (AMD EPYC).", "Together these used 44 vCPU-minutes."]}}